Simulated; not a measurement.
{"material": "amorphous Ca₂Sm₂O₅ on GaN", "family": "amorphous insulators on GaN and silicon carbide", "design": {"channel": "GaN", "host": "Ca", "guest": "Sm", "share": 0.5, "nitrogen": 0}, "what": "one periodic stack of partly crystallised Ca₂Sm₂O₅ and GaN(0001), with two interfaces", "formula": "Ca24Ga120Sm24H18N120O69", "method": "Quenched from the melt with the learned potential PET-MAD, and partly relaxed in r²SCAN (our DFT code) with the channel's inner planes held. The barriers use this stack's line-up, HSE06 edges for the channel, and dielectric-dependent PBE0 edges for the vibrating glass. The channel is two mirrored halves, whose backs are capped with hydrogen and face each other across a gap.", "check_against_measurements": {"summary": "Barriers for holes were compared with 18 photoemission values from three groups, mostly of simple oxides on GaN. A change of insulator within one group's values was 0.63 eV off, against 1.03 eV for predicting no change, but among the metal oxides alone it was hardly better than predicting no change. Barriers for electrons failed the same check (1.6 eV off, no better than no change), and oxynitrides, the interface's own dipole and the other properties are unchecked.", "properties": {"barrier for holes": {"bar": "missed, with an error in a change of 0.63 eV, where 0.5 was allowed and predicting no change gives 1.03", "least_change_taken_as_resolved": "0.65 eV"}}, "failed": {"barrier for electrons": "an error in a change of 1.63 eV, against a bar of 0.50 and 1.60 for predicting no change"}}, "known_limit": "Against 12 measured cases on GaN and SiC, ten of this method's conduction edges were within about 0.8 eV, as often high as low. MgO's was about 3 eV too low, and that of an oxide of Al and Ti 1.5 eV too high. So a change in the barrier for electrons between insulators was no better than predicting none. Where our DFT code holds a lanthanide's 4f shell in the core, it uses pslibrary's PAW files with an added f projector. That projector was set by agreement with VASP, so a repeat in VASP isn't wholly independent.", "caveats": ["The learned potential treated Sm as Y. DFT has Sm with its 4f shell in the core, so the edges leave out any 4f levels.", "By our own rule, a cell is partly crystallised if its cations' strongest Bragg peak is over half a perfect crystal's. Glassy ones have 0.15 to 0.4 of it, and some lie between.", "The hybrid's gaps of these glasses can miss those of real films by about 2 eV either way. Silica's is 9.9 eV against a measured 8.9 (Afanas'ev and Stesmans, 2000), and MgO's barriers on GaN are 2.3 eV for holes and 0.1 for electrons, against a measured 1.2 and 2.8 (Supardan and colleagues, 2019)."], "quench_ps": 13.8, "partly_crystallised": true, "strongest_bragg_peak_of_the_cations": 0.521, "barriers_ev": {"electrons": 1.26, "holes": 0.474}, "r2scan_gap_at_one_k_point_ev": 2.047, "largest_force_left_ev_angstrom": 0.149, "structure_from_learned_potential": {"lattice_angstrom": [[9.567, 5.524, 0.0], [-9.567, 5.524, 0.0], [0.0, 0.0, 48.565]], "sites_fractional": [["Ga", 0.0052, 0.51, 0.5816], ["Ga", 0.1674, 0.8405, 0.5786], ["Ga", 0.9947, 0.9924, 0.5781], ["Ga", 0.1654, 0.3235, 0.5794], ["Ga", 0.335, 0.6559, 0.5804], ["Ga", 0.3397, 0.1708, 0.5798], ["Ga", 0.5038, 0.4986, 0.5688], ["Ga", 0.6657, 0.8338, 0.5784], ["Ga", 0.4972, 0.9896, 0.5785], ["Ga", 0.676, 0.324, 0.5799], ["Ga", 0.8271, 0.6572, 0.5788], ["Ga", 0.8366, 0.1695, 0.5675], ["N", 0.173, 0.6703, 0.5666], ["N", 0.3385, 0.0044, 0.5651], ["N", 0.1667, 0.1594, 0.5652], ["N", 0.3305, 0.4893, 0.5637], ["N", 0.496, 0.8234, 0.5646], ["N", 0.5106, 0.3327, 0.5649], ["N", 0.668, 0.6695, 0.5636], ["N", 0.8324, 0.9989, 0.5631], ["N", 0.6629, 0.1574, 0.5628], ["N", 0.8357, 0.495, 0.5655], ["N", 0.993, 0.8251, 0.5646], ["N", 0.0054, 0.3398, 0.5657], ["Ga", 0.1679, 0.6679, 0.5257], ["Ga", 0.3337, 0.0004, 0.5249], ["Ga", 0.1669, 0.1654, 0.5251], ["Ga", 0.3312, 0.4996, 0.5235], ["Ga", 0.499, 0.8318, 0.5248], ["Ga", 0.501, 0.3302, 0.5238], ["Ga", 0.6695, 0.6695, 0.5232], ["Ga", 0.8333, 0.9974, 0.5229], ["Ga", 0.6633, 0.1654, 0.523], ["Ga", 0.8341, 0.4993, 0.5252], ["Ga", 0.9995, 0.832, 0.5247], ["Ga", 0.004, 0.3382, 0.5239], ["N", 0.0, 0.5, 0.5111], ["N", 0.1667, 0.8333, 0.5111], ["N", 0.0, 0.0, 0.5111], ["N", 0.1667, 0.3333, 0.5111], ["N", 0.3333, 0.6667, 0.5111], ["N", 0.3333, 0.1667, 0.5111], ["N", 0.5, 0.5, 0.5111], ["N", 0.6667, 0.8333, 0.5111], ["N", 0.5, 0.0, 0.5111], ["N", 0.6667, 0.3333, 0.5111], ["N", 0.8333, 0.6667, 0.5111], ["N", 0.8333, 0.1667, 0.5111], ["Ga", 0.0, 0.5, 0.4708], ["Ga", 0.1667, 0.8333, 0.4708], ["Ga", 0.0, 0.0, 0.4708], ["Ga", 0.1667, 0.3333, 0.4708], ["Ga", 0.3333, 0.6667, 0.4708], ["Ga", 0.3333, 0.1667, 0.4708], ["Ga", 0.5, 0.5, 0.4708], ["Ga", 0.6667, 0.8333, 0.4708], ["Ga", 0.5, 0.0, 0.4708], ["Ga", 0.6667, 0.3333, 0.4708], ["Ga", 0.8333, 0.6667, 0.4708], ["Ga", 0.8333, 0.1667, 0.4708], ["N", 0.1667, 0.6667, 0.4576], ["N", 0.3333, 1.0, 0.4576], ["N", 0.1667, 0.1667, 0.4576], ["N", 0.3333, 0.5, 0.4576], ["N", 0.5, 0.8333, 0.4576], ["N", 0.5, 0.3333, 0.4576], ["N", 0.6667, 0.6667, 0.4576], ["N", 0.8333, 1.0, 0.4576], ["N", 0.6667, 0.1667, 0.4576], ["N", 0.8333, 0.5, 0.4576], ["N", 0.0, 0.8333, 0.4576], ["N", 1.0, 0.3333, 0.4576], ["Ga", 0.1667, 0.6667, 0.4173], ["Ga", 0.3333, 1.0, 0.4173], ["Ga", 0.1667, 0.1667, 0.4173], ["Ga", 0.3333, 0.5, 0.4173], ["Ga", 0.5, 0.8333, 0.4173], ["Ga", 0.5, 0.3333, 0.4173], ["Ga", 0.6667, 0.6667, 0.4173], ["Ga", 0.8333, 1.0, 0.4173], ["Ga", 0.6667, 0.1667, 0.4173], ["Ga", 0.8333, 0.5, 0.4173], ["Ga", 0.0, 0.8333, 0.4173], ["Ga", 1.0, 0.3333, 0.4173], ["N", 0.0, 0.5, 0.4041], ["N", 0.1667, 0.8333, 0.4041], ["N", 0.0, 0.0, 0.4041], ["N", 0.1667, 0.3333, 0.4041], ["N", 0.3333, 0.6667, 0.4041], ["N", 0.3333, 0.1667, 0.4041], ["N", 0.5, 0.5, 0.4041], ["N", 0.6667, 0.8333, 0.4041], ["N", 0.5, 0.0, 0.4041], ["N", 0.6667, 0.3333, 0.4041], ["N", 0.8333, 0.6667, 0.4041], ["N", 0.8333, 0.1667, 0.4041], ["Ga", 0.0, 0.5, 0.3638], ["Ga", 0.1667, 0.8333, 0.3638], ["Ga", 0.0, 0.0, 0.3638], ["Ga", 0.1667, 0.3333, 0.3638], ["Ga", 0.3333, 0.6667, 0.3638], ["Ga", 0.3333, 0.1667, 0.3638], ["Ga", 0.5, 0.5, 0.3638], ["Ga", 0.6667, 0.8333, 0.3638], ["Ga", 0.5, 0.0, 0.3638], ["Ga", 0.6667, 0.3333, 0.3638], ["Ga", 0.8333, 0.6667, 0.3638], ["Ga", 0.8333, 0.1667, 0.3638], ["N", 0.1667, 0.6667, 0.3506], ["N", 0.3333, 1.0, 0.3506], ["N", 0.1667, 0.1667, 0.3506], ["N", 0.3333, 0.5, 0.3506], ["N", 0.5, 0.8333, 0.3506], ["N", 0.5, 0.3333, 0.3506], ["N", 0.6667, 0.6667, 0.3506], ["N", 0.8333, 1.0, 0.3506], ["N", 0.6667, 0.1667, 0.3506], ["N", 0.8333, 0.5, 0.3506], ["N", 0.0, 0.8333, 0.3506], ["N", 1.0, 0.3333, 0.3506], ["H", 0.3333, 1.0, 0.3296], ["H", 0.1667, 0.1667, 0.3296], ["H", 0.3333, 0.5, 0.3296], ["H", 0.5, 0.8333, 0.3296], ["H", 0.6667, 0.6667, 0.3296], ["H", 0.6667, 0.1667, 0.3296], ["H", 0.8333, 0.5, 0.3296], ["H", 0.0, 0.8333, 0.3296], ["H", 1.0, 0.3333, 0.3296], ["Ga", 0.9892, 0.4979, 0.9992], ["Ga", 0.1744, 0.8333, 0.9962], ["Ga", 0.0052, 0.0117, 0.9988], ["Ga", 0.1682, 0.3446, 0.9993], ["Ga", 0.3407, 0.6699, 0.0004], ["Ga", 0.3304, 0.1781, 0.9968], ["Ga", 0.511, 0.5031, 0.9976], ["Ga", 0.6698, 0.8359, 0.9976], ["Ga", 0.5022, 0.0052, 0.009], ["Ga", 0.6599, 0.3294, 0.9997], ["Ga", 0.8359, 0.6725, 0.0089], ["Ga", 0.8247, 0.1585, 0.9985], ["N", 0.1658, 0.6643, 0.0117], ["N", 0.3323, 0.006, 0.0116], ["N", 0.1679, 0.1761, 0.0131], ["N", 0.3443, 0.5057, 0.013], ["N", 0.506, 0.8385, 0.014], ["N", 0.4977, 0.334, 0.013], ["N", 0.6682, 0.672, 0.014], ["N", 0.834, 0.9985, 0.013], ["N", 0.669, 0.1708, 0.0151], ["N", 0.8262, 0.4992, 0.0143], ["N", 0.0087, 0.8399, 0.0113], ["N", 0.9914, 0.3313, 0.012], ["Ga", 0.1664, 0.6661, 0.0525], ["Ga", 0.3307, 0.0015, 0.0534], ["Ga", 0.1675, 0.1688, 0.053], ["Ga", 0.3348, 0.4999, 0.0529], ["Ga", 0.5011, 0.8318, 0.0544], ["Ga", 0.499, 0.3334, 0.0528], ["Ga", 0.6635, 0.6667, 0.0543], ["Ga", 0.8331, 0.9996, 0.0528], ["Ga", 0.6698, 0.1694, 0.0549], ["Ga", 0.8325, 0.4976, 0.0545], ["Ga", 0.0039, 0.8373, 0.0536], ["Ga", 0.9989, 0.3325, 0.0526], ["N", 0.0, 0.5, 0.0667], ["N", 0.1667, 0.8333, 0.0667], ["N", 0.0, 0.0, 0.0667], ["N", 0.1667, 0.3333, 0.0667], ["N", 0.3333, 0.6667, 0.0667], ["N", 0.3333, 0.1667, 0.0667], ["N", 0.5, 0.5, 0.0667], ["N", 0.6667, 0.8333, 0.0667], ["N", 0.5, 0.0, 0.0667], ["N", 0.6667, 0.3333, 0.0667], ["N", 0.8333, 0.6667, 0.0667], ["N", 0.8333, 0.1667, 0.0667], ["Ga", 0.0, 0.5, 0.107], ["Ga", 0.1667, 0.8333, 0.107], ["Ga", 0.0, 0.0, 0.107], ["Ga", 0.1667, 0.3333, 0.107], ["Ga", 0.3333, 0.6667, 0.107], ["Ga", 0.3333, 0.1667, 0.107], ["Ga", 0.5, 0.5, 0.107], ["Ga", 0.6667, 0.8333, 0.107], ["Ga", 0.5, 0.0, 0.107], ["Ga", 0.6667, 0.3333, 0.107], ["Ga", 0.8333, 0.6667, 0.107], ["Ga", 0.8333, 0.1667, 0.107], ["N", 0.1667, 0.6667, 0.1201], ["N", 0.3333, 1.0, 0.1201], ["N", 0.1667, 0.1667, 0.1201], ["N", 0.3333, 0.5, 0.1201], ["N", 0.5, 0.8333, 0.1201], ["N", 0.5, 0.3333, 0.1201], ["N", 0.6667, 0.6667, 0.1201], ["N", 0.8333, 1.0, 0.1201], ["N", 0.6667, 0.1667, 0.1201], ["N", 0.8333, 0.5, 0.1201], ["N", 0.0, 0.8333, 0.1201], ["N", 1.0, 0.3333, 0.1201], ["Ga", 0.1667, 0.6667, 0.1604], ["Ga", 0.3333, 1.0, 0.1604], ["Ga", 0.1667, 0.1667, 0.1604], ["Ga", 0.3333, 0.5, 0.1604], ["Ga", 0.5, 0.8333, 0.1604], ["Ga", 0.5, 0.3333, 0.1604], ["Ga", 0.6667, 0.6667, 0.1604], ["Ga", 0.8333, 1.0, 0.1604], ["Ga", 0.6667, 0.1667, 0.1604], ["Ga", 0.8333, 0.5, 0.1604], ["Ga", 0.0, 0.8333, 0.1604], ["Ga", 1.0, 0.3333, 0.1604], ["N", 0.0, 0.5, 0.1736], ["N", 0.1667, 0.8333, 0.1736], ["N", 0.0, 0.0, 0.1736], ["N", 0.1667, 0.3333, 0.1736], ["N", 0.3333, 0.6667, 0.1736], ["N", 0.3333, 0.1667, 0.1736], ["N", 0.5, 0.5, 0.1736], ["N", 0.6667, 0.8333, 0.1736], ["N", 0.5, 0.0, 0.1736], ["N", 0.6667, 0.3333, 0.1736], ["N", 0.8333, 0.6667, 0.1736], ["N", 0.8333, 0.1667, 0.1736], ["Ga", 0.0, 0.5, 0.2139], ["Ga", 0.1667, 0.8333, 0.2139], ["Ga", 0.0, 0.0, 0.2139], ["Ga", 0.1667, 0.3333, 0.2139], ["Ga", 0.3333, 0.6667, 0.2139], ["Ga", 0.3333, 0.1667, 0.2139], ["Ga", 0.5, 0.5, 0.2139], ["Ga", 0.6667, 0.8333, 0.2139], ["Ga", 0.5, 0.0, 0.2139], ["Ga", 0.6667, 0.3333, 0.2139], ["Ga", 0.8333, 0.6667, 0.2139], ["Ga", 0.8333, 0.1667, 0.2139], ["N", 0.1667, 0.6667, 0.2271], ["N", 0.3333, 1.0, 0.2271], ["N", 0.1667, 0.1667, 0.2271], ["N", 0.3333, 0.5, 0.2271], ["N", 0.5, 0.8333, 0.2271], ["N", 0.5, 0.3333, 0.2271], ["N", 0.6667, 0.6667, 0.2271], ["N", 0.8333, 1.0, 0.2271], ["N", 0.6667, 0.1667, 0.2271], ["N", 0.8333, 0.5, 0.2271], ["N", 0.0, 0.8333, 0.2271], ["N", 1.0, 0.3333, 0.2271], ["H", 0.3333, 1.0, 0.2481], ["H", 0.1667, 0.1667, 0.2481], ["H", 0.3333, 0.5, 0.2481], ["H", 0.5, 0.8333, 0.2481], ["H", 0.6667, 0.6667, 0.2481], ["H", 0.6667, 0.1667, 0.2481], ["H", 0.8333, 0.5, 0.2481], ["H", 0.0, 0.8333, 0.2481], ["H", 1.0, 0.3333, 0.2481], ["O", 0.7031, 0.2771, 0.6149], ["Sm", 0.1558, 0.771, 0.6493], ["O", 0.5147, 0.9783, 0.6156], ["O", 0.3438, 0.6062, 0.6162], ["O", 0.9684, 0.371, 0.7923], ["O", 0.1171, 0.8289, 0.8756], ["Sm", 0.1106, 0.4387, 0.6455], ["Ca", 0.1628, 0.6028, 0.9465], ["O", 0.5218, 0.7914, 0.7236], ["Ca", 0.2692, 0.5455, 0.7044], ["O", 0.4186, 0.0606, 0.734], ["O", 0.6439, 0.2968, 0.9632], ["Ca", 0.2596, 0.7074, 0.8805], ["O", 0.1647, 0.7794, 0.7224], ["O", 0.1797, 0.4112, 0.9645], ["O", 0.3837, 0.8436, 0.7812], ["O", 0.1347, 0.0284, 0.7707], ["Ca", 0.1555, 0.9869, 0.9353], ["O", 0.295, 0.307, 0.796], ["Sm", 0.1229, 0.1047, 0.8142], ["Sm", 0.7483, 0.0756, 0.6311], ["O", 0.4054, 0.0864, 0.9142], ["Sm", 0.7472, 0.3991, 0.8662], ["Ca", 0.9683, 0.5788, 0.7113], ["O", 0.7342, 0.422, 0.9111], ["Ca", 0.6013, 0.9003, 0.7652], ["Sm", 0.4819, 0.6481, 0.9349], ["O", 0.1319, 0.1092, 0.8921], ["Sm", 0.8398, 0.9853, 0.9368], ["O", 0.6787, 0.7545, 0.7821], ["O", 0.2944, 0.0839, 0.828], ["Ca", 0.6179, 0.9801, 0.8759], ["O", 0.9186, 0.2363, 0.654], ["O", 0.3161, 0.1997, 0.9594], ["O", 0.4619, 0.3606, 0.7336], ["O", 0.6485, 0.2188, 0.7976], ["O", 0.2797, 0.9873, 0.6691], ["O", 0.8328, 0.7964, 0.7291], ["O", 0.7711, 0.6155, 0.6148], ["O", 0.6385, 0.4511, 0.7817], ["Sm", 0.9333, 0.2641, 0.7521], ["Sm", 0.0461, 0.2043, 0.6922], ["Ca", 0.1545, 0.0833, 0.6367], ["O", 0.3764, 0.7131, 0.9638], ["Sm", 0.9683, 0.1743, 0.877], ["O", 0.9067, 0.8102, 0.925], ["Sm", 0.412, 0.8064, 0.8237], ["O", 0.8449, 0.1161, 0.7162], ["Ca", 0.4445, 0.9366, 0.9422], ["O", 0.8673, 0.5253, 0.8323], ["O", 0.6313, 0.0051, 0.6691], ["O", 0.3698, 0.2217, 0.6168], ["O", 0.5312, 0.329, 0.8546], ["O", 0.4914, 0.8215, 0.9103], ["Ca", 0.6086, 0.5838, 0.7501], ["Ca", 0.4934, 0.5071, 0.8687], ["O", 0.8268, 0.3854, 0.7402], ["O", 0.6394, 0.7269, 0.6673], ["Sm", 0.1945, 0.3195, 0.9275], ["Ca", 0.3917, 0.8906, 0.7018], ["O", 0.0312, 0.4415, 0.6903], ["Ca", 0.5961, 0.2667, 0.7515], ["O", 0.9485, 0.5128, 0.9625], ["Sm", 0.8228, 0.7972, 0.6419], ["O", 0.0, 0.7227, 0.78], ["O", 0.9534, 0.6977, 0.669], ["O", 0.1657, 0.3118, 0.6167], ["O", 0.6814, 0.8545, 0.6157], ["Ca", 0.4891, 0.7819, 0.6442], ["O", 0.6695, 0.8132, 0.9603], ["Sm", 0.5045, 0.3059, 0.9326], ["O", 0.7645, 0.1081, 0.9628], ["Sm", 0.6944, 0.7655, 0.8273], ["O", 0.0201, 0.5418, 0.6197], ["O", 0.9383, 0.8883, 0.8242], ["O", 0.7228, 0.6625, 0.8653], ["Sm", 0.2541, 0.2456, 0.7504], ["O", 0.6177, 0.2983, 0.6733], ["O", 0.2493, 0.3805, 0.6712], ["Ca", 0.7718, 0.2368, 0.6898], ["O", 0.1426, 0.3473, 0.7351], ["O", 0.2843, 0.696, 0.6696], ["O", 0.8509, 0.0693, 0.778], ["O", 0.0202, 0.0444, 0.9619], ["O", 0.8156, 0.9667, 0.8886], ["Sm", 0.3055, 0.0422, 0.8722], ["O", 0.1996, 0.6473, 0.8351], ["Ca", 0.8274, 0.3073, 0.9388], ["Sm", 0.7222, 0.883, 0.7002], ["Sm", 0.9048, 0.8661, 0.7712], ["O", 0.5664, 0.5187, 0.9612], ["O", 0.9676, 0.2291, 0.9191], ["Sm", 0.853, 0.4897, 0.7883], ["O", 0.6546, 0.9415, 0.8291], ["Ca", 0.402, 0.201, 0.6983], ["O", 0.4617, 0.6364, 0.8353], ["O", 0.4228, 0.4346, 0.9124], ["Sm", 0.9176, 0.8359, 0.8817], ["O", 0.1764, 0.1287, 0.7109], ["O", 0.2314, 0.5296, 0.9103], ["Ca", 0.7987, 0.4692, 0.6427], ["O", 0.0383, 0.2284, 0.8341], ["O", 0.2078, 0.8414, 0.9589], ["O", 0.1652, 0.8912, 0.6142], ["O", 0.7878, 0.2173, 0.8628], ["O", 0.9581, 0.9856, 0.6145], ["Ca", 0.0526, 0.8992, 0.7012], ["Sm", 0.4871, 0.2812, 0.812], ["Ca", 0.178, 0.4478, 0.8157], ["O", 0.4059, 0.9209, 0.8599], ["Ca", 0.387, 0.43, 0.6341], ["O", 0.9404, 0.98, 0.6732], ["Sm", 0.8062, 0.1685, 0.8159], ["Ca", 0.8018, 0.5938, 0.9431], ["Sm", 0.2378, 0.8898, 0.7606], ["Ca", 0.0535, 0.7402, 0.8297], ["Ca", 0.488, 0.1333, 0.6405]]}, "structure_after_r2scan": {"lattice_angstrom": [[9.567, 5.524, 0.0], [-9.567, 5.524, 0.0], [0.0, 0.0, 48.565]], "sites_fractional": [["Ga", 0.0031, 0.511, 0.5807], ["Ga", 0.1641, 0.8422, 0.5784], ["Ga", 0.9918, 0.9935, 0.5784], ["Ga", 0.1663, 0.3243, 0.5798], ["Ga", 0.3327, 0.6562, 0.5796], ["Ga", 0.3384, 0.1709, 0.5798], ["Ga", 0.5031, 0.4982, 0.5695], ["Ga", 0.6628, 0.8323, 0.5771], ["Ga", 0.4946, 0.9886, 0.5778], ["Ga", 0.6739, 0.3238, 0.5795], ["Ga", 0.8228, 0.6537, 0.5781], ["Ga", 0.8355, 0.1704, 0.5674], ["N", 0.1714, 0.6726, 0.5663], ["N", 0.3363, 0.0045, 0.5648], ["N", 0.1653, 0.1592, 0.5652], ["N", 0.3302, 0.4896, 0.5636], ["N", 0.4936, 0.823, 0.5639], ["N", 0.5091, 0.3324, 0.5646], ["N", 0.6661, 0.6685, 0.563], ["N", 0.8303, 0.9994, 0.5627], ["N", 0.6612, 0.1568, 0.5625], ["N", 0.8336, 0.4937, 0.5646], ["N", 0.9886, 0.825, 0.5646], ["N", 0.0053, 0.3403, 0.5658], ["Ga", 0.1679, 0.6685, 0.5257], ["Ga", 0.3335, 0.0007, 0.5249], ["Ga", 0.1668, 0.1654, 0.5253], ["Ga", 0.3314, 0.4994, 0.5237], ["Ga", 0.4986, 0.8319, 0.5245], ["Ga", 0.5009, 0.3304, 0.524], ["Ga", 0.6688, 0.6689, 0.5231], ["Ga", 0.8333, 0.9975, 0.523], ["Ga", 0.663, 0.1652, 0.523], ["Ga", 0.8337, 0.4992, 0.5249], ["Ga", 0.9986, 0.832, 0.5248], ["Ga", 0.0045, 0.3385, 0.5242], ["N", 0.0, 0.5, 0.5111], ["N", 0.1667, 0.8333, 0.5111], ["N", 0.0, 0.0, 0.5111], ["N", 0.1667, 0.3333, 0.5111], ["N", 0.3333, 0.6667, 0.5111], ["N", 0.3333, 0.1667, 0.5111], ["N", 0.5, 0.5, 0.5111], ["N", 0.6667, 0.8333, 0.5111], ["N", 0.5, 0.0, 0.5111], ["N", 0.6667, 0.3333, 0.5111], ["N", 0.8333, 0.6667, 0.5111], ["N", 0.8333, 0.1667, 0.5111], ["Ga", 0.0, 0.5, 0.4708], ["Ga", 0.1667, 0.8333, 0.4708], ["Ga", 0.0, 0.0, 0.4708], ["Ga", 0.1667, 0.3333, 0.4708], ["Ga", 0.3333, 0.6667, 0.4708], ["Ga", 0.3333, 0.1667, 0.4708], ["Ga", 0.5, 0.5, 0.4708], ["Ga", 0.6667, 0.8333, 0.4708], ["Ga", 0.5, 0.0, 0.4708], ["Ga", 0.6667, 0.3333, 0.4708], ["Ga", 0.8333, 0.6667, 0.4708], ["Ga", 0.8333, 0.1667, 0.4708], ["N", 0.1667, 0.6667, 0.4576], ["N", 0.3333, 1.0, 0.4576], ["N", 0.1667, 0.1667, 0.4576], ["N", 0.3333, 0.5, 0.4576], ["N", 0.5, 0.8333, 0.4576], ["N", 0.5, 0.3333, 0.4576], ["N", 0.6667, 0.6667, 0.4576], ["N", 0.8333, 1.0, 0.4576], ["N", 0.6667, 0.1667, 0.4576], ["N", 0.8333, 0.5, 0.4576], ["N", 0.0, 0.8333, 0.4576], ["N", 1.0, 0.3333, 0.4576], ["Ga", 0.1667, 0.6667, 0.4173], ["Ga", 0.3333, 1.0, 0.4173], ["Ga", 0.1667, 0.1667, 0.4173], ["Ga", 0.3333, 0.5, 0.4173], ["Ga", 0.5, 0.8333, 0.4173], ["Ga", 0.5, 0.3333, 0.4173], ["Ga", 0.6667, 0.6667, 0.4173], ["Ga", 0.8333, 1.0, 0.4173], ["Ga", 0.6667, 0.1667, 0.4173], ["Ga", 0.8333, 0.5, 0.4173], ["Ga", 0.0, 0.8333, 0.4173], ["Ga", 1.0, 0.3333, 0.4173], ["N", 0.0, 0.5, 0.4041], ["N", 0.1667, 0.8333, 0.4041], ["N", 0.0, 0.0, 0.4041], ["N", 0.1667, 0.3333, 0.4041], ["N", 0.3333, 0.6667, 0.4041], ["N", 0.3333, 0.1667, 0.4041], ["N", 0.5, 0.5, 0.4041], ["N", 0.6667, 0.8333, 0.4041], ["N", 0.5, 0.0, 0.4041], ["N", 0.6667, 0.3333, 0.4041], ["N", 0.8333, 0.6667, 0.4041], ["N", 0.8333, 0.1667, 0.4041], ["Ga", 0.0, 0.5, 0.3638], ["Ga", 0.1667, 0.8333, 0.3638], ["Ga", 0.0, 0.0, 0.3638], ["Ga", 0.1667, 0.3333, 0.3638], ["Ga", 0.3333, 0.6667, 0.3638], ["Ga", 0.3333, 0.1667, 0.3638], ["Ga", 0.5, 0.5, 0.3638], ["Ga", 0.6667, 0.8333, 0.3638], ["Ga", 0.5, 0.0, 0.3638], ["Ga", 0.6667, 0.3333, 0.3638], ["Ga", 0.8333, 0.6667, 0.3638], ["Ga", 0.8333, 0.1667, 0.3638], ["N", 0.1667, 0.6667, 0.3506], ["N", 0.3333, 1.0, 0.3506], ["N", 0.1667, 0.1667, 0.3506], ["N", 0.3333, 0.5, 0.3506], ["N", 0.5, 0.8333, 0.3506], ["N", 0.5, 0.3333, 0.3506], ["N", 0.6667, 0.6667, 0.3506], ["N", 0.8333, 1.0, 0.3506], ["N", 0.6667, 0.1667, 0.3506], ["N", 0.8333, 0.5, 0.3506], ["N", 0.0, 0.8333, 0.3506], ["N", 1.0, 0.3333, 0.3506], ["H", 0.3333, 1.0, 0.3296], ["H", 0.1667, 0.1667, 0.3296], ["H", 0.3333, 0.5, 0.3296], ["H", 0.5, 0.8333, 0.3296], ["H", 0.6667, 0.6667, 0.3296], ["H", 0.6667, 0.1667, 0.3296], ["H", 0.8333, 0.5, 0.3296], ["H", 0.0, 0.8333, 0.3296], ["H", 1.0, 0.3333, 0.3296], ["Ga", 0.9865, 0.4964, 0.9993], ["Ga", 0.1707, 0.8305, 0.9964], ["Ga", 0.0032, 0.0126, 0.9976], ["Ga", 0.1683, 0.348, 0.0003], ["Ga", 0.3401, 0.6711, 0.0006], ["Ga", 0.3285, 0.1736, 0.9976], ["Ga", 0.508, 0.5011, 0.9979], ["Ga", 0.6693, 0.8328, 0.9994], ["Ga", 0.5047, 0.0055, 0.008], ["Ga", 0.6578, 0.3284, 0.0002], ["Ga", 0.8345, 0.6725, 0.0091], ["Ga", 0.8236, 0.1577, 0.9991], ["N", 0.1636, 0.6627, 0.0121], ["N", 0.3321, 0.0028, 0.0116], ["N", 0.166, 0.1758, 0.013], ["N", 0.344, 0.5072, 0.0134], ["N", 0.5059, 0.8385, 0.0145], ["N", 0.4948, 0.3316, 0.0134], ["N", 0.6656, 0.667, 0.0151], ["N", 0.8344, 0.9985, 0.0134], ["N", 0.6687, 0.1714, 0.0157], ["N", 0.8246, 0.499, 0.0145], ["N", 0.0069, 0.8407, 0.0112], ["N", 0.9906, 0.3313, 0.0125], ["Ga", 0.166, 0.6658, 0.0524], ["Ga", 0.3313, 0.0011, 0.0531], ["Ga", 0.1668, 0.1685, 0.0527], ["Ga", 0.3353, 0.5005, 0.0531], ["Ga", 0.501, 0.8323, 0.0544], ["Ga", 0.4987, 0.3333, 0.0529], ["Ga", 0.6634, 0.6659, 0.0545], ["Ga", 0.8338, 0.0, 0.0529], ["Ga", 0.6692, 0.169, 0.0549], ["Ga", 0.8322, 0.4975, 0.0544], ["Ga", 0.0041, 0.8379, 0.0532], ["Ga", 0.9985, 0.3324, 0.0527], ["N", 0.0, 0.5, 0.0667], ["N", 0.1667, 0.8333, 0.0667], ["N", 0.0, 0.0, 0.0667], ["N", 0.1667, 0.3333, 0.0667], ["N", 0.3333, 0.6667, 0.0667], ["N", 0.3333, 0.1667, 0.0667], ["N", 0.5, 0.5, 0.0667], ["N", 0.6667, 0.8333, 0.0667], ["N", 0.5, 0.0, 0.0667], ["N", 0.6667, 0.3333, 0.0667], ["N", 0.8333, 0.6667, 0.0667], ["N", 0.8333, 0.1667, 0.0667], ["Ga", 0.0, 0.5, 0.107], ["Ga", 0.1667, 0.8333, 0.107], ["Ga", 0.0, 0.0, 0.107], ["Ga", 0.1667, 0.3333, 0.107], ["Ga", 0.3333, 0.6667, 0.107], ["Ga", 0.3333, 0.1667, 0.107], ["Ga", 0.5, 0.5, 0.107], ["Ga", 0.6667, 0.8333, 0.107], ["Ga", 0.5, 0.0, 0.107], ["Ga", 0.6667, 0.3333, 0.107], ["Ga", 0.8333, 0.6667, 0.107], ["Ga", 0.8333, 0.1667, 0.107], ["N", 0.1667, 0.6667, 0.1201], ["N", 0.3333, 1.0, 0.1201], ["N", 0.1667, 0.1667, 0.1201], ["N", 0.3333, 0.5, 0.1201], ["N", 0.5, 0.8333, 0.1201], ["N", 0.5, 0.3333, 0.1201], ["N", 0.6667, 0.6667, 0.1201], ["N", 0.8333, 1.0, 0.1201], ["N", 0.6667, 0.1667, 0.1201], ["N", 0.8333, 0.5, 0.1201], ["N", 0.0, 0.8333, 0.1201], ["N", 1.0, 0.3333, 0.1201], ["Ga", 0.1667, 0.6667, 0.1604], ["Ga", 0.3333, 1.0, 0.1604], ["Ga", 0.1667, 0.1667, 0.1604], ["Ga", 0.3333, 0.5, 0.1604], ["Ga", 0.5, 0.8333, 0.1604], ["Ga", 0.5, 0.3333, 0.1604], ["Ga", 0.6667, 0.6667, 0.1604], ["Ga", 0.8333, 1.0, 0.1604], ["Ga", 0.6667, 0.1667, 0.1604], ["Ga", 0.8333, 0.5, 0.1604], ["Ga", 0.0, 0.8333, 0.1604], ["Ga", 1.0, 0.3333, 0.1604], ["N", 0.0, 0.5, 0.1736], ["N", 0.1667, 0.8333, 0.1736], ["N", 0.0, 0.0, 0.1736], ["N", 0.1667, 0.3333, 0.1736], ["N", 0.3333, 0.6667, 0.1736], ["N", 0.3333, 0.1667, 0.1736], ["N", 0.5, 0.5, 0.1736], ["N", 0.6667, 0.8333, 0.1736], ["N", 0.5, 0.0, 0.1736], ["N", 0.6667, 0.3333, 0.1736], ["N", 0.8333, 0.6667, 0.1736], ["N", 0.8333, 0.1667, 0.1736], ["Ga", 0.0, 0.5, 0.2139], ["Ga", 0.1667, 0.8333, 0.2139], ["Ga", 0.0, 0.0, 0.2139], ["Ga", 0.1667, 0.3333, 0.2139], ["Ga", 0.3333, 0.6667, 0.2139], ["Ga", 0.3333, 0.1667, 0.2139], ["Ga", 0.5, 0.5, 0.2139], ["Ga", 0.6667, 0.8333, 0.2139], ["Ga", 0.5, 0.0, 0.2139], ["Ga", 0.6667, 0.3333, 0.2139], ["Ga", 0.8333, 0.6667, 0.2139], ["Ga", 0.8333, 0.1667, 0.2139], ["N", 0.1667, 0.6667, 0.2271], ["N", 0.3333, 1.0, 0.2271], ["N", 0.1667, 0.1667, 0.2271], ["N", 0.3333, 0.5, 0.2271], ["N", 0.5, 0.8333, 0.2271], ["N", 0.5, 0.3333, 0.2271], ["N", 0.6667, 0.6667, 0.2271], ["N", 0.8333, 1.0, 0.2271], ["N", 0.6667, 0.1667, 0.2271], ["N", 0.8333, 0.5, 0.2271], ["N", 0.0, 0.8333, 0.2271], ["N", 1.0, 0.3333, 0.2271], ["H", 0.3333, 1.0, 0.2481], ["H", 0.1667, 0.1667, 0.2481], ["H", 0.3333, 0.5, 0.2481], ["H", 0.5, 0.8333, 0.2481], ["H", 0.6667, 0.6667, 0.2481], ["H", 0.6667, 0.1667, 0.2481], ["H", 0.8333, 0.5, 0.2481], ["H", 0.0, 0.8333, 0.2481], ["H", 1.0, 0.3333, 0.2481], ["O", 0.7034, 0.2748, 0.614], ["Sm", 0.1483, 0.7736, 0.6485], ["O", 0.505, 0.9742, 0.6148], ["O", 0.3375, 0.6059, 0.6154], ["O", 0.9602, 0.3725, 0.7935], ["O", 0.0966, 0.8258, 0.8752], ["Sm", 0.117, 0.4521, 0.6449], ["Ca", 0.1576, 0.5958, 0.9471], ["O", 0.4919, 0.7766, 0.721], ["Ca", 0.2696, 0.5562, 0.7045], ["O", 0.4198, 0.0606, 0.7323], ["O", 0.6369, 0.2916, 0.964], ["Ca", 0.2051, 0.6964, 0.8776], ["O", 0.1539, 0.7789, 0.7187], ["O", 0.1816, 0.4149, 0.9654], ["O", 0.3695, 0.8363, 0.7803], ["O", 0.126, 0.0253, 0.7675], ["Ca", 0.1232, 0.9518, 0.9331], ["O", 0.283, 0.3006, 0.7963], ["Sm", 0.0919, 0.0955, 0.8118], ["Sm", 0.7531, 0.0773, 0.6295], ["O", 0.3942, 0.0742, 0.9143], ["Sm", 0.7215, 0.3992, 0.866], ["Ca", 0.9536, 0.5777, 0.7105], ["O", 0.7297, 0.4234, 0.9117], ["Ca", 0.566, 0.8857, 0.7615], ["Sm", 0.4723, 0.6428, 0.934], ["O", 0.1297, 0.1086, 0.8947], ["Sm", 0.8041, 0.966, 0.935], ["O", 0.6523, 0.7517, 0.778], ["O", 0.2649, 0.0496, 0.8241], ["Ca", 0.6117, 0.9767, 0.8762], ["O", 0.9153, 0.2432, 0.654], ["O", 0.3053, 0.1831, 0.9605], ["O", 0.4625, 0.3604, 0.7315], ["O", 0.6409, 0.214, 0.7963], ["O", 0.2801, 0.9936, 0.6678], ["O", 0.8191, 0.783, 0.7264], ["O", 0.756, 0.6009, 0.6132], ["O", 0.6221, 0.4497, 0.7818], ["Sm", 0.9302, 0.2676, 0.7526], ["Sm", 0.0404, 0.2107, 0.6916], ["Ca", 0.1525, 0.0943, 0.6359], ["O", 0.3731, 0.7184, 0.9645], ["Sm", 0.9701, 0.1781, 0.8782], ["O", 0.8859, 0.7954, 0.9241], ["Sm", 0.3945, 0.8012, 0.8241], ["O", 0.8284, 0.1086, 0.7172], ["Ca", 0.4284, 0.9254, 0.9403], ["O", 0.8532, 0.5441, 0.8337], ["O", 0.6255, 0.0043, 0.6682], ["O", 0.3718, 0.2262, 0.6165], ["O", 0.488, 0.2975, 0.856], ["O", 0.5681, 0.8698, 0.9176], ["Ca", 0.6018, 0.5775, 0.7475], ["Ca", 0.4412, 0.4777, 0.8687], ["O", 0.8162, 0.3849, 0.7392], ["O", 0.6219, 0.7144, 0.665], ["Sm", 0.1748, 0.2656, 0.9346], ["Ca", 0.3825, 0.894, 0.6995], ["O", 0.0256, 0.4456, 0.6904], ["Ca", 0.5903, 0.2661, 0.7509], ["O", 0.9408, 0.5061, 0.963], ["Sm", 0.8162, 0.7912, 0.6408], ["O", 0.9904, 0.7241, 0.7785], ["O", 0.9399, 0.6943, 0.6681], ["O", 0.1705, 0.3135, 0.6169], ["O", 0.6717, 0.8454, 0.6141], ["Ca", 0.4824, 0.784, 0.6425], ["O", 0.6728, 0.7932, 0.9637], ["Sm", 0.4959, 0.2974, 0.9315], ["O", 0.7565, 0.1052, 0.9644], ["Sm", 0.6614, 0.7329, 0.8244], ["O", 0.015, 0.549, 0.6182], ["O", 0.9117, 0.8681, 0.8253], ["O", 0.6718, 0.6209, 0.8658], ["Sm", 0.2511, 0.2484, 0.7494], ["O", 0.6141, 0.2985, 0.672], ["O", 0.2555, 0.3892, 0.6715], ["Ca", 0.7624, 0.2351, 0.6898], ["O", 0.1406, 0.3552, 0.734], ["O", 0.2806, 0.6951, 0.6679], ["O", 0.8873, 0.0774, 0.7814], ["O", 0.0142, 0.0437, 0.9604], ["O", 0.8117, 0.9629, 0.885], ["Sm", 0.2941, 0.0462, 0.8718], ["O", 0.1724, 0.6421, 0.8331], ["Ca", 0.8169, 0.302, 0.9391], ["Sm", 0.7061, 0.8759, 0.6989], ["Sm", 0.8892, 0.8648, 0.7688], ["O", 0.5525, 0.5053, 0.9613], ["O", 0.9631, 0.2345, 0.921], ["Sm", 0.843, 0.4915, 0.7893], ["O", 0.6388, 0.9245, 0.8293], ["Ca", 0.3995, 0.2041, 0.6966], ["O", 0.423, 0.6093, 0.8331], ["O", 0.3894, 0.4123, 0.913], ["Sm", 0.8807, 0.8052, 0.8786], ["O", 0.1725, 0.1276, 0.7088], ["O", 0.2688, 0.6009, 0.9101], ["Ca", 0.7939, 0.4645, 0.6421], ["O", 0.0399, 0.2402, 0.8348], ["O", 0.1904, 0.8287, 0.959], ["O", 0.1544, 0.9007, 0.613], ["O", 0.7728, 0.2138, 0.863], ["O", 0.9508, 0.0003, 0.6143], ["Ca", 0.042, 0.8996, 0.7002], ["Sm", 0.4617, 0.2618, 0.8111], ["Ca", 0.176, 0.452, 0.8153], ["O", 0.3882, 0.9042, 0.8637], ["Ca", 0.3962, 0.4394, 0.6357], ["O", 0.9266, 0.9778, 0.6726], ["Sm", 0.7971, 0.1627, 0.8172], ["Ca", 0.7898, 0.5878, 0.9447], ["Sm", 0.2234, 0.8857, 0.759], ["Ca", 0.0485, 0.7574, 0.8268], ["Ca", 0.4866, 0.1336, 0.6396]]}, "definitions": "The barrier for holes is the channel's valence edge less the insulator's, and that for electrons is the insulator's conduction edge less the channel's. By our own rule, the glass's valence edge passes over one filled level for every 20 anions, which in oxides usually puts it 0.2 to 0.7 eV under the highest, and with nitrogen can put it further. Its conduction edge passes over up to as many empty levels that are spread over fewer than ten atoms.", "run_times": ["r²SCAN and HSE06 on the channel's crystal in our DFT code (4 atoms): 11 s on 16 vCPUs (Intel Xeon).", "melt, quench and vibrations of the glass with PET-MAD, 6 runs (99 atoms): 1,179 to 1,565 s each on 4 vCPUs (AMD EPYC).", "r²SCAN relaxation of the glass in our DFT code, 6 runs (99 atoms): 153 to 1,030 s each on 16 vCPUs (AMD EPYC, Intel Xeon).", "levels of the glass in our DFT code, once with HSE06 and twice with dielectric-dependent PBE0, 6 runs (99 atoms): 249 to 1,017 s each on 16 vCPUs (AMD EPYC, Intel Xeon).", "melt and quench of the insulator on the channel with PET-MAD, 10 runs (285 atoms): 879 to 1,472 s each on 16 vCPUs (AMD EPYC, Intel Xeon).", "r²SCAN relaxation of the stack in our DFT code, 10 runs (375 atoms): 593 to 1,006 s each on 16 vCPUs (AMD EPYC, Intel Xeon)."]}